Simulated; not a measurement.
{"formula": "Fr2Pd3S4", "space_group": "Fmmm", "property": "refractive index and optical absorption", "method": {"name": "r²SCAN+rVV10 by independent particles, moved to HSE06's gap, without excitons, local fields, phonons or spin–orbit coupling", "program": "dft", "known_error": "In our tests on 54 crystals with direct gaps over 1.2 eV, it missed the refractive index measured below the gap by 3% on average, while Abbe numbers were about a quarter too high, and absorption near the edge was often only half the measured."}, "notes": ["The onsets share the error of HSE06's gap. In our tests on nine compounds of Pd, Pt or Ir without moments, none an oxide, fluoride or chloride, HSE06 missed the measured gap by 0.3 eV on average, either way.", "Coordinates of k are in the reciprocal axes of the conventional cell.", "The remaining notes are on the crystal's structure and ground state.", "Nearly all the compounds of Fr from which the hull is built are copies of like elements' compounds, so a missing competing phase is likelier than usual.", "The gap in r²SCAN+rVV10 is typically 20 to 30% too narrow, by our tests."], "values": {"refractive_index_at_long_wavelengths": 2.5, "electronic_permittivity": 6.27, "refractive_index_at_589_nm": 2.79, "refractive_index_at_589_nm_by_polarisation": {"along a": 2.78, "along b": 2.78, "along c": 2.81}, "birefringence_at_long_wavelengths": 0.061, "birefringence_at_589_nm": 0.037, "abbe_number": null, "onset_of_direct_absorption_at_1_per_μm_eV": 2.51, "onset_above_band_gap_eV": 0.15, "onset_of_direct_absorption_at_10_per_μm_eV": 2.76, "direct_absorption_at_589_nm_per_μm": 0, "efficiency_of_an_ideal_solar_cell_0.5_μm_thick_by_direct_absorption_percent": 11.3}, "structure": {"cell": {"a": 6.32, "b": 10.717, "c": 14.248}, "sites": [["Fr", "8i", 0, 0, 0.3386], ["Pd", "4a", 0, 0, 0], ["Pd", "8e", 0.25, 0.25, 0], ["S", "16m", 0, 0.1681, 0.1065]], "relaxed_in": "r²SCAN+rVV10", "starting_structure": "a guess, made by putting other elements into another crystal's structure, with its cell estimated from like compounds, by learned potentials and a fit to DFT's volumes"}, "ground_state": {"method": "r²SCAN+rVV10", "program": "dft", "energy_above_hull_meV_per_atom": 0, "magnetic_order": "none"}, "notes_on_the_results": {"notes": ["Every transition is moved up by 0.91 eV, which makes the least direct gap 2.49 eV, as in HSE06. The band gap in HSE06 is 2.36 eV, and without phonons nothing is absorbed between the two.", "The transition across r²SCAN+rVV10's least direct gap, at a point near k = (0, 0.71, 1), is weak: its Kane energy 2|p|²/m is 0.21 eV, as a mean over polarisations (0.00 along a, 0.00 along b and 0.62 along c). The first transition at that point whose mean Kane energy is 1 eV or more lies 0.84 eV higher.", "Some polarisation reaches 1 per μm at 2.49 eV, and at 3.31 eV all of them do, a spread of 0.82 eV. By axis, it is first reached at 3.31 eV along a, 2.94 eV along b and 2.49 eV along c.", "Up to 9 eV, the mean ε₂, smoothed by 0.1 eV, has 5 peaks, of which the lowest in energy and the most prominent are 3.4 at 2.9 eV, 13 at 3.5 eV, 4.6 at 5.0 eV and 6.3 at 6.0 eV.", "The mean index rises by 0.4290 from 656 to 486 nm, for an Abbe number of 4.2, which doesn't count, since the crystal absorbs at or near those wavelengths.", "Sunlight (AM1.5G) offers 8.0 mA/cm² above the band gap of 2.36 eV, of which a film 500 nm thick on a mirror, with no reflection at its front, absorbs 6.0 by direct transitions. With only the radiative loss of a perfect absorber with that gap, a film's efficiency would be 11.3%."]}, "run_times": {"this_property": ["HSE06 single point with band energies (9 atoms, 45 k-points, bands at 9 k-points): 24 s on 16 vCPUs (Intel Xeon).", "r²SCAN+rVV10 single point with independent-particle optics, 2 runs (9 atoms, 84 k-points): 42 s (1 k-point for the optics, 32 empty bands) and 9.6 min (59 empty bands, k·p interpolation between the k-points) on 4 vCPUs (Intel Xeon).", "Together these used 47 vCPU-minutes."]}}